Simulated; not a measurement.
{"formula": "K2CrCl5·H2O", "space_group": "Pnma", "property": "relaxed structure and formation energy", "method": {"name": "r²SCAN+U (U = 1 eV on Cr)", "program": "dft", "known_error": "On oxides and halides with a U in our tests, it missed measured formation enthalpies by 0.03 eV per atom and volumes by 1% on average. Its competing phases and elements may have used one too. Put on one zero, their energies agreed within 0.13 meV per atom in nine of ten, but about one magnetic run in fifty ended in another state."}, "notes": ["A learned potential took the relaxation's first steps, and DFT finished it. No distortion of lower symmetry was looked for, except any that an order of spins or orbitals brings, so the crystal may be unstable against one.", "The hull is built from a list of measured and predicted phases of these elements, in the same method. Most of those were relaxed by a learned potential and then loosely by DFT, which in a few left the potential's cell as it was.", "The energies of the metals with a U, and of O₂, F₂ and Cl₂, each have a shift that is fitted to measured formation enthalpies.", "A label such as Cl1 counts that element's sites, in the structure's order.", "The formation energy is relative to bcc K, Cr's fitted energy, O₂'s fitted energy, H₂ molecules and Cl₂'s fitted energy.", "In our tests on five chlorides and bromides, the gap in r²SCAN with a U was up to 1.5 eV too narrow.", "r²SCAN+U can choose the wrong magnetic order, or give one to a crystal that really has none."], "structure": {"cell": {"a": 13.546, "b": 9.243, "c": 7.419}, "sites": [["K", "8d", 0.1522, 0.0016, 0.1254], ["Cr", "4c", 0.3948, 0.25, 0.1938], ["O", "4c", 0.0199, 0.25, 0.4519], ["H", "8d", 0.0371, 0.1647, 0.5235], ["Cl", "4c", 0.2521, 0.25, 0.3713], ["Cl", "4c", 0.2993, 0.25, 0.9267], ["Cl", "4c", 0.492, 0.25, 0.4599], ["Cl", "8d", 0.1001, 0.0047, 0.6937]], "relaxed_in": "r²SCAN+U (U = 1 eV on Cr)", "before_relaxation": {"source": "a calculated one from the Materials Project", "space_group": "Pnma", "cell": {"a": 13.978, "b": 9.381, "c": 7.47}, "sites": [["K", "8d", 0.1513, 0.0023, 0.1313], ["Cr", "4c", 0.3937, 0.25, 0.19], ["O", "4c", 0.0157, 0.25, 0.4646], ["H", "8d", 0.0343, 0.1647, 0.5348], ["Cl", "4c", 0.2557, 0.25, 0.3744], ["Cl", "4c", 0.2961, 0.25, 0.9273], ["Cl", "4c", 0.4925, 0.25, 0.4539], ["Cl", "8d", 0.1018, 0.004, 0.6913]]}}, "values": {"formation_energy_eV_per_atom": -1.68, "energy_above_hull_meV_per_atom": 0, "band_gap_eV": 3.12, "gap_is_direct": false, "least_direct_gap_eV": 3.16, "density_g_per_cm3": 2.33, "volume_Å3_per_atom": 21.11, "magnetic_order": "antiferromagnetic", "kind_of_order_is_decided_in_this_method": true, "net_moment_μB_per_formula_unit": 0.0, "dimensions_of_bonding": 3, "is_polar": false, "nearest_neighbours_Å": {"O–H": 0.98, "Cr–O": 2.01, "H–Cl": 2.12, "Cr–Cl": 2.34, "K–Cl": 3.22}, "neighbours": {"K": "9 Cl at 3.22 to 3.67 Å [1 more Cl at 4.27 Å]", "Cr": "1 O at 2.01 Å and 5 Cl (1 at 2.34, 2 at 2.36 and 2 at 2.37 Å) [CrOCl₅ octahedron]", "O": "2 H at 0.98 Å (107° apart) and 1 Cr at 2.01 Å", "H": "1 O at 0.98 Å, facing 1 Cl at 2.12 Å (O–H···Cl 168°)", "Cl1, Cl2 and Cl3": "1 Cr at 2.34 to 2.37 Å and 4 K at 3.22 to 3.38 Å", "Cl4": "1 H at 2.12 Å (bonded to another atom), 1 Cr at 2.36 Å and 3 K (1 at 3.28, 1 at 3.39 and 1 at 3.67 Å)"}, "shortest_distances_of_other_pairs_Å": {"K–O": 3.79}, "lowest_mixture_of_other_formulas": [{"formula": "K3CrCl6", "space_group": "P2_1/c", "share_of_atoms": 0.455, "formation_energy_eV_per_atom": -1.947, "structure_is_by_analogy": true}, {"formula": "CrCl3·6H2O", "space_group": "R-3c", "share_of_atoms": 0.333, "formation_energy_eV_per_atom": -1.186, "structure_is_from": "the Materials Project"}, {"formula": "K3Cr2Cl9", "space_group": "P6_3/mmc", "share_of_atoms": 0.212, "formation_energy_eV_per_atom": -1.799, "structure_is_by_analogy": true}], "energy_above_that_mixture_meV_per_atom": -18}, "notes_on_the_results": {"notes": ["No other structure of this formula was found to lie lower.", "Occupations of the d shells' natural orbitals, out of 1 for each spin, with U = 1 eV on Cr: Cr, majority 0.99, 0.98 × 2, 0.38, 0.33 and minority 0.26, 0.24, 0.08 × 2, 0.07.", "The band gap is indirect, from the zone-boundary point k = (0, 0, 0.5) to Γ. The least direct gap lies at the zone-boundary point k = (0, 0, 0.5). Here k is in the reciprocal axes of the conventional cell."]}, "run_times": {"relaxation_and_ground_state": ["The learned potential PET-OMat, first guess at the structure, which DFT may not use (44 atoms): 9 s on 4 vCPUs (Intel Xeon).", "r²SCAN+U single point, 19 runs (spin-polarised): from 14 s (44 atoms, 12 k-points, light settings) to 69 s (44 atoms, 48 k-points) on 16 vCPUs (AMD EPYC), summing to 8.3 min.", "r²SCAN+U single point (44 atoms, 12 k-points, light settings): 28 s on 4 vCPUs (AMD EPYC).", "r²SCAN+U relaxation (44 atoms, 12 k-points, spin-polarised, 7 steps): 46 s on 16 vCPUs (AMD EPYC).", "r²SCAN+U single point with band energies, 2 runs (44 atoms, 48 k-points, spin-polarised): 1.8 min (bands at 23 k-points) and 2.8 min (bands at 50 k-points) on 16 vCPUs (AMD EPYC).", "Together these used 3.7 vCPU-hours."]}}